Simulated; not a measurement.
{"material": "HfRhSn", "space_group": "P-62m (189)", "method": "Plane-wave PAW DFT in our DFT code, on a perfect, fully ordered crystal, which may really be disordered, or stable only at another pressure or temperature. The main method, r²SCAN, relaxed it at 0 K within its space group, and searched its primitive cell for a lower electronic or magnetic state. Its Fermi surface is in r²SCAN, PBEsol, LAK (the meta-GGA of Lebeda, Aschebrock and Kümmel), HSE06 and r²SCAN with spin–orbit coupling, all from that structure and any moments, with no further search. Spin–orbit coupling is left out unless it's named. The interpolated bands were cut into sheets at a row of energies, for a thermal mean at 295 K, and Chambers's formula was summed over the electrons' semiclassical orbits on them, without magnetic breakdown. Except in any section on phonons, the scattering isn't calculated. Every state is assumed to have either the same mean free path λ or the same relaxation time, whose size then cancels from the weak-field Hall coefficient. The Hall tensors for assumed scattering in r²SCAN, PBEsol, LAK, HSE06 and r²SCAN with spin–orbit coupling, at 295 and 0 K, and any bands' parts of them, come instead from further runs, in which our own code summed the weak-field limit of Chambers's formula over the sheets' triangles, with no orbits. Those sheets were cut at the usual accuracy.", "definitions": "The Hall tensor R is that of E = (R B) × J, and is negative for electrons. Its mean is a third of its trace. The Hall density is 1/|eR|, from that mean, and counts the carriers only for a single round pocket. ρλ is the resistivity times an equal path, and its mean is that of the mean conductivity. The Hall mobility is the size of the mean R over the mean resistivity, so in an anisotropic metal it mixes directions. It's left out where the anisotropy is extreme, or puts it above the mobility for every choice of axes. The ballistic conductance is per area of the named plane. x lies along a, y in the plane of a and b, and z at right angles to both.", "tests": "Our tests, as shares of a Hall tensor's largest component (or of 0.5e-10 m³/C, if that is more), for assumed scattering: in the main method, finer meshes and sheets moved about 4,000 metals' tensors at 0 K by a median 0.3%, about one in 100 by over 10%, and the worst by 56%. Our own sum over the triangles stands in for the orbits where the usual sheets failed, where ρλ differs over tenfold between directions, or where the tensors at 0 and 295 K lie very far apart. In PBEsol, VASP with BoltzTraP2 repeated 131 cells of up to 8 atoms within a median 2.5% for equal paths and 5% for equal times, though a tenth were over about 20% off, and the worst 73%. The finer settings moved the mean transverse magnetoresistance at 100 T nm by a median 0.3% of itself and up to 20%, where it's over 0.001%. HSE06's k-mesh is twice as coarse as the others', and neither it nor the phonons' meshes were tested.", "lab_check": "Our Hall coefficients missed their lab check, which was fixed beforehand for equal paths. In 15 nonmagnetic compounds at room temperature, two of them silicides and none an aluminide, the main method's differed from the measured ones by a median 59%, with one sign wrong, and 5 of 14 elements' signs were wrong too. For equal times the compounds' differed by 57%, with no sign wrong. With the phonons' own scattering they differed by 39%, with no sign wrong, in the 14 that gave a value. Most of the measurements are of films or were read off figures, and three doubtful ones were left out. Other studies of three of our worst misses, which we looked for only afterwards, differ from those used by up to tenfold and lie nearer to ours, so these figures may overstate our errors up to twofold.", "series": ["Crystals in P-62m with 1+2 Rh, 3 Sn and 3 X in the primitive cell: Hall coefficients"], "doubts": ["Some of these results are doubtful; see the notes after them."], "with_the_phonons'_scattering": "Its phonons weren't calculated, so its stability is unchecked too.", "Hall_coefficient_at_295_K_for_assumed_scattering_1e-10_m3_C": {"r²SCAN": {"equal_mean_free_paths": {"field along a": 4.85, "field along c": -150.0, "mean": -46.6}, "equal_relaxation_times": {"field along a": 6.02, "field along c": -33.5, "mean": -7.17}}, "PBEsol": {"equal_mean_free_paths": {"field along a": 6.38, "field along c": -109.0, "mean": -32.0}, "equal_relaxation_times": {"field along a": 5.5, "field along c": -32.5, "mean": -7.15}}, "LAK": {"equal_mean_free_paths": {"field along a": 3.09, "field along c": -166.0, "mean": -53.3}, "equal_relaxation_times": {"field along a": 5.59, "field along c": -37.2, "mean": -8.67}}, "HSE06": {"equal_mean_free_paths": {"field along a": 1.73, "field along c": -120.0, "mean": -39.0}, "equal_relaxation_times": {"field along a": 5.2, "field along c": -14.9, "mean": -1.51}}, "r²SCAN with spin–orbit coupling": {"equal_mean_free_paths": {"field along a": 5.12, "field along c": -141.0, "mean": -43.6}, "equal_relaxation_times": {"field along a": 5.93, "field along c": -28.4, "mean": -5.52}}}, "its_mean_for_equal_paths": {"sign": "All 5 methods with a value have it negative, though they share that assumption.", "range_across_methods_1e-10_m3_C": 21.3, "as_percent_of_their_mean_size": 50.0}, "from_that_mean": {"r²SCAN": {"sign": "as of electrons", "Hall_density_1e22_per_cm3": 0.134, "Hall_density_per_atom": 0.025}, "PBEsol": {"sign": "as of electrons", "Hall_density_1e22_per_cm3": 0.195, "Hall_density_per_atom": 0.0364}, "LAK": {"sign": "as of electrons", "Hall_density_1e22_per_cm3": 0.117, "Hall_density_per_atom": 0.0219}, "HSE06": {"sign": "as of electrons", "Hall_density_1e22_per_cm3": 0.16, "Hall_density_per_atom": 0.0299}, "r²SCAN with spin–orbit coupling": {"sign": "as of electrons", "Hall_density_1e22_per_cm3": 0.143, "Hall_density_per_atom": 0.0267}}, "by_band_in_r²SCAN_for_equal_paths": {"about": "The bands near the Fermi level, upwards in energy, but for those with next to no part. Two that a screw axis sticks together on a face of the zone count as one.", "bands": [{"percent_of_the_conductivity": 33.5, "part_of_the_mean_Hall_coefficient_1e-10_m3_C": -43.1}, {"percent_of_the_conductivity": 33.3, "part_of_the_mean_Hall_coefficient_1e-10_m3_C": -4.68}, {"percent_of_the_conductivity": 33.3, "part_of_the_mean_Hall_coefficient_1e-10_m3_C": 1.18}]}, "magnetoresistance": {"about": "The rise of the resistivity in a field, in % and to no finer than 0.001, for equal paths. It depends only on the field times the path. A mean is over fields and currents along x, y and z. These values have no lab check.", "transverse_mean": {"r²SCAN": {"100 T nm": 1.4, "1000 T nm": 65.0}, "PBEsol": {"100 T nm": 1.2, "1000 T nm": 62.0}, "LAK": {"100 T nm": 1.6, "1000 T nm": 72.0}, "HSE06": {"100 T nm": 1.3, "1000 T nm": 65.0}, "r²SCAN with spin–orbit coupling": {"100 T nm": 1.4, "1000 T nm": 65.0}}, "longitudinal_mean": {"r²SCAN": {"100 T nm": 0.91, "1000 T nm": 36.0}, "PBEsol": {"100 T nm": 0.83, "1000 T nm": 34.0}, "LAK": {"100 T nm": 1.1, "1000 T nm": 40.0}, "HSE06": {"100 T nm": 0.83, "1000 T nm": 35.0}, "r²SCAN with spin–orbit coupling": {"100 T nm": 0.9, "1000 T nm": 36.0}}, "in_r²SCAN_at_100_T_nm": {"field along x": {"current along x": 1.4, "current along y": 3.3, "current along z": 0.049}, "field along y": {"current along x": 3.3, "current along y": 1.4, "current along z": 0.049}, "field along z": {"current along x": 0.8, "current along y": 0.8, "current along z": 0.0}}}, "Fermi_surface": {"r²SCAN": {"rho_lambda_1e-16_ohm_m2": {"along a": 329.0, "along c": 10.4, "mean": 29.3}, "mean_speed_1e5_m_s": 4.96, "ballistic_conductance_1e15_S_m2": {"(0001)": 0.494, "(10-10)": 0.067, "(11-20)": 0.0659, "(10-11)": 0.43}}, "PBEsol": {"rho_lambda_1e-16_ohm_m2": {"along a": 244.0, "along c": 10.6, "mean": 29.3}, "mean_speed_1e5_m_s": 4.54, "ballistic_conductance_1e15_S_m2": {"(0001)": 0.488, "(10-10)": 0.0762, "(11-20)": 0.0749, "(10-11)": 0.426}}, "LAK": {"rho_lambda_1e-16_ohm_m2": {"along a": 445.0, "along c": 10.3, "mean": 29.5}, "mean_speed_1e5_m_s": 5.22, "ballistic_conductance_1e15_S_m2": {"(0001)": 0.497, "(10-10)": 0.058, "(11-20)": 0.0569, "(10-11)": 0.432}}, "HSE06": {"rho_lambda_1e-16_ohm_m2": {"along a": 481.0, "along c": 10.2, "mean": 29.5}, "mean_speed_1e5_m_s": 6.03, "ballistic_conductance_1e15_S_m2": {"(0001)": 0.498, "(10-10)": 0.0568, "(11-20)": 0.0559, "(10-11)": 0.433}}, "r²SCAN with spin–orbit coupling": {"rho_lambda_1e-16_ohm_m2": {"along a": 344.0, "along c": 10.4, "mean": 29.4}, "mean_speed_1e5_m_s": 4.87, "ballistic_conductance_1e15_S_m2": {"(0001)": 0.493, "(10-10)": 0.0657, "(11-20)": 0.0647, "(10-11)": 0.43}}}, "at_0_K": {"Hall_coefficient_1e-10_m3_C": {"r²SCAN": {"equal_mean_free_paths": {"field along a": 3.39, "field along c": -188.0, "mean": -60.5}, "equal_relaxation_times": {"field along a": 5.52, "field along c": -38.4, "mean": -9.12}}}, "largest_change_of_a_component_with_finer_meshes_and_sheets_in_r²SCAN": {"equal_mean_free_paths": {"1e-10_m3_C": 1.8, "percent_of_the_largest_component": 0.9}, "equal_relaxation_times": {"1e-10_m3_C": 0.056, "percent_of_the_largest_component": 0.1}}}, "copper_calculated_likewise": {"Hall_coefficient_at_295_K_1e-10_m3_C": {"with_the_phonons'_scattering": {"r²SCAN": -0.399, "PBEsol": -0.389, "RPBE": -0.477}, "equal_mean_free_paths": {"r²SCAN": -0.357, "PBEsol": -0.358, "LAK": -0.35, "HSE06": -0.375}, "equal_relaxation_times": {"r²SCAN": -0.452, "PBEsol": -0.453, "LAK": -0.444, "HSE06": -0.472}}, "transverse_magnetoresistance_at_100_T_nm_percent": {"r²SCAN": 0.027, "PBEsol": 0.027, "LAK": 0.027, "HSE06": 0.028}}, "structure_in_r²SCAN": {"conventional_cell": {"lengths_A": [7.3378, 7.3378, 3.6054], "angles_deg": [90.0, 90.0, 120.0]}, "primitive_vectors_A": [[7.3378, 0.0, 0.0], [-3.6689, 6.3547, 0.0], [0.0, 0.0, 3.6054]], "fractional_sites": [["Hf", 0.3957, 0.0, 0.0], ["Hf", 0.0, 0.3957, 0.0], ["Hf", 0.6043, 0.6043, 0.0], ["Rh", 0.0, 0.0, 0.0], ["Rh", 0.3333, 0.6667, 0.5], ["Rh", 0.6667, 0.3333, 0.5], ["Sn", 0.7314, 0.0, 0.5], ["Sn", 0.0, 0.7314, 0.5], ["Sn", 0.2686, 0.2686, 0.5]]}, "notes_on_the_results": {"doubts": ["In HSE06 the program warned of a possible lower state, with a gap or unpaired spins, though true metals can get that warning too. None was searched for.", "In r²SCAN its ρλ differs 32-fold between directions, so a polycrystal's Hall coefficient can lie far from this mean.", "In r²SCAN, PBEsol, LAK, HSE06 and r²SCAN with spin–orbit coupling it conducts so poorly in some direction that the Hall components with the current or the Hall voltage along it, and so their mean, may be numerically unsure."]}, "run_times": ["r²SCAN relaxation of the crystal, with a search for lower electronic states, in our DFT code (9 atoms): 320 s on 32 vCPUs (AMD EPYC 9755).", "r²SCAN Fermi sheets at 295 K, with their orbits in a magnetic field, in our DFT code (9 atoms): 89 s on 16 vCPUs (AMD EPYC 9755).", "r²SCAN Fermi sheets at 0 K, with their orbits in a magnetic field, in our DFT code, 2 runs (9 atoms): 23 to 125 s each on 16 vCPUs (AMD EPYC, Intel Xeon).", "PBEsol Fermi sheets at 295 K, with their orbits in a magnetic field, in our DFT code (9 atoms): 49 s on 16 vCPUs (Intel Xeon).", "LAK Fermi sheets at 295 K, with their orbits in a magnetic field, in our DFT code (9 atoms): 68 s on 16 vCPUs (Intel Xeon).", "HSE06 Fermi sheets at 295 K, with their orbits in a magnetic field, in our DFT code (9 atoms): 105 s on 16 vCPUs (AMD EPYC).", "r²SCAN with spin–orbit coupling Fermi sheets at 295 K, with their orbits in a magnetic field, in our DFT code (9 atoms): 223 s on 16 vCPUs (Intel Xeon).", "r²SCAN Fermi sheets at 295 K, for the sum over their triangles, in our DFT code (9 atoms): 54 s on 16 vCPUs (AMD EPYC).", "PBEsol Fermi sheets at 295 K, for the sum over their triangles, in our DFT code (9 atoms): 1,050 s on 16 vCPUs (Intel Xeon).", "LAK Fermi sheets at 295 K, for the sum over their triangles, in our DFT code (9 atoms): 60 s on 16 vCPUs (AMD EPYC).", "HSE06 Fermi sheets at 295 K, for the sum over their triangles, in our DFT code (9 atoms): 569 s on 16 vCPUs (Intel Xeon).", "r²SCAN with spin–orbit coupling Fermi sheets at 295 K, for the sum over their triangles, in our DFT code (9 atoms): 206 s on 16 vCPUs (AMD EPYC).", "r²SCAN Fermi sheets at 0 K, for the sum over their triangles, in our DFT code (9 atoms): 39 s on 16 vCPUs (AMD EPYC)."]}